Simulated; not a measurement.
{"formula": "Cd2ZnSe2S", "space_group": "Cmc2_1", "property": "point defect", "of": {"defect": "F on S's site"}, "method": {"name": "r²SCAN+rVV10 supercell at one k-point, searched from several starting structures in PBEsol, corrected for its size, and set against HSE06's band edges", "program": "VASP 6.6.1, with our DFT code for the band edges and the permittivity, and pydefect 0.10.1 for the correction"}, "notes": ["Charges from +1 to −1 were calculated, in a supercell of 48 atoms whose images lie 9.8 Å apart. There, at one mean-value k-point, away from Γ, VASP relaxed twelve defect structures with PBEsol, and then, with r²SCAN+rVV10, the best at each charge that the defect held. A relaxation stops, often at its first step in the second functional, once it is predicted to gain under 4 meV more in the first or 8 meV in the second, and that gain is counted. One that runs out of steps may have up to 50 meV left. The size correction (after Kumagai and Oba) uses a static permittivity of 9.2 to 9.8 by axis.", "Only the nearest neighbours are listed, so longer bonds may be left out.", "The remaining notes are on the crystal's structure and ground state.", "The gap in r²SCAN+rVV10 is typically 20 to 30% too narrow, by our tests."], "structure": {"cell": {"a": 12.505, "b": 7.166, "c": 6.708}, "sites": [["Cd", "8b", 0.1588, 0.1754, 0], ["Zn", "4a", 0, 0.3515, 0.4833], ["Se", "8b", 0.1557, 0.1793, 0.6059], ["S", "4a", 0, 0.3563, 0.1348]], "relaxed_in": "r²SCAN+rVV10", "starting_structure": "a calculated one from the Alexandria database"}, "values": {"host_band_gap_eV": 2.03, "stable_charges": [1, -1], "transition_levels": [{"charges": "+1/-1", "above_valence_band_eV": 1.76, "below_conduction_band_eV": 0.27}], "formation_energy_with_fermi_level_at_valence_band_top_eV": {"+1": -0.4, "0": 1.54, "-1": 3.12}, "formation_energy_with_fermi_level_in_mid_gap_eV": 0.62, "growth_for_these_energies": {"favours_the_defect": "most", "chemical_potentials_from_elements_at_0_K_eV": {"F": -3.83, "S": -1.74}, "in_equilibrium_with": ["the phases into which the crystal would decompose, in its place", "elemental Cd", "solid CdSe from the Materials Project", "solid ZnS from the Materials Project", "solid ZnF₂ from the Materials Project", "solid ZnSe from the Materials Project"]}, "capture_of_a_carrier": {"charge_before": -1, "captures": "hole", "zero_phonon_line_eV": 1.59, "relaxation_energy_eV": 0.49, "mean_phonon_energy_meV": 19, "huang_rhys_factor": 26.3, "classical_barrier_to_nonradiative_capture_eV": 0.62, "emission_peak_if_radiative_eV": 1.1, "emission_width_at_300_K_eV": 0.38}}, "ground_state": {"method": "r²SCAN+rVV10", "program": "our DFT code", "energy_above_hull_meV_per_atom": 22, "magnetic_order": "none"}, "notes_on_the_results": {"notes": ["Aligned by the mean electrostatic potential, HSE06's valence-band top lies 0.32 eV below r²SCAN+rVV10's, and its conduction-band bottom 0.24 eV above r²SCAN+rVV10's, whose gap is 1.47 eV with the supercell's settings. Unless it is said below, a deep level stays put while those edges move, so its depth changes by that edge's shift.", "The level (+1/−1) takes more than one electron at once (negative U), and there the charge 0 lies 0.17 eV higher.", "At a charge of +1, it has 1 Zn at 2.06 Å and 2 Cd at 2.38 Å, where S had 2 Zn at 2.33 Å and 2 Cd at 2.54 Å (of which 1 Zn is now 3.58 Å away), and lies 0.6 Å off the site. At a charge of −1, it has 2 Zn at 1.99 to 2.04 Å, where S had 2 Zn at 2.33 Å and 2 Cd at 2.54 Å (of which 2 Cd are now 2.85 to 2.92 Å away), and lies 1.0 Å off the site.", "These energies put the crystal 22 meV per atom above its competing phases of other formulas, which is within the functional's error, so it is taken as level with them, which narrows the chemical potentials' range or fixes them.", "At a charge of −1 the defect can capture a hole from the valence-band top, which frees 1.59 eV. The atoms then move, by 5.6 amu^½ Å in mass-weighted distance, and give 0.49 eV to phonons, so the emission peaks at 1.10 eV. Of that relaxation, 0.09 eV is the correction for the cell's size, mostly for the ions' polarisation beyond it. The motion and its forces are only those within the cell. By the forces that set off that motion, the phonons' mean energy is 19 meV, and so the Huang–Rhys factor is 26. That makes the band 0.22 eV wide at half its height in the cold, and 0.38 eV at 300 K. The two states' parabolas cross 0.62 eV up, which is the classical barrier to capture without light. Any error in HSE06's gap passes into these energies. This capture is at the level (0/−1), 1.59 eV above the valence-band top and 0.44 eV below the conduction-band bottom. That isn't among the levels above, since the state at a charge of 0 misses being stable by 0.17 eV where it comes nearest. In that state, with one unpaired electron and 39% of the atoms' spin on two Cd, it has 2 Zn at 2.10 Å and 2 Cd at 2.64 Å, where S had 2 Zn at 2.33 Å and 2 Cd at 2.54 Å, and lies 0.5 Å off the site. Stiff modes rule the phonons' mean energy, so the Huang–Rhys factor is a lower bound. In our tests in GaN, this method's emission peaks were 0.15 to 0.9 eV too low.", "F₂ is taken as no richer than at 1000 K and 1 bar, and all else is at 0 K. With the Fermi level less than 0.40 eV above the valence-band top its energy is below zero, so it would form until it had pushed the Fermi level back."], "on_the_method": {"known_error": "Twenty donors' levels were 0.15 eV from measured ones on average, but the seven deeper than 0.1 eV were 0.4 off and the worst 1.4; formation energies were 0.5 eV off for Schottky and Frenkel pairs, nearly all in halides, and a like calculation of neutral oxygen vacancies was 0.8 eV off."}}, "run_times": {"this_property": ["Our DFT code, r²SCAN single point, 2 runs (12 atoms): 9 s (36 k-points) and 20 s (128 k-points) on 4 vCPUs (AMD EPYC).", "Our DFT code, r²SCAN single point with band energies, 3 runs (12 atoms, 36 k-points): from 10 s (bands at 4 k-points) to 27 s (bands at 57 k-points) on 4 vCPUs (AMD EPYC), summing to 47 s.", "Our DFT code, HSE06 single point (12 atoms, 36 k-points): 69 s on 16 vCPUs (AMD EPYC).", "Our DFT code, r²SCAN single point with band energies (12 atoms, 64 k-points, bands at 4 k-points): 20 s on 4 vCPUs (AMD EPYC).", "Our DFT code, r²SCAN DFPT Γ-point phonons, permittivity and Born charges with their ground state (12 atoms, 72 k-points, 6×6×6 k-mesh for the density and further k-points of its own for the field's response): 2.7 min on 16 vCPUs (AMD EPYC).", "pydefect, finite-size charge corrections, 11 runs: 2 to 4 s each on 4 vCPUs, summing to 27 s.", "Its runs, timed or not, include those on the perfect crystal, and any on an element, but not those behind its hull of competing phases."]}}